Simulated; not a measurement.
{"formula": "YRuSi3", "space_group": "I4mm", "property": "orbital make-up of the electronic states", "method": {"name": "r²SCAN, with Löwdin's projections of the states", "program": "our DFT code", "known_error": "In our tests on 61 crystals, our DFT code and VASP agreed within 0.05 eV on a centre and 1 point on a share nine times in ten, but another choice of orbitals often changes a share by 10 to 60% of itself, and typically moves a centre by 0.1 eV, or by 0.3 for an early metal's d and 0.7 for a metal's p."}, "notes": ["Our DFT code projects the states on free atoms' orbitals, made orthogonal by Löwdin's method, and our own script averages over energy, so counts and shares are approximate.", "A shell's centre is the mean energy of the middle 80% of its filled states, over all its element's atoms, and its marks are the means around their 10% and 90% points. Its count includes its share of the bonds, so a formally empty shell has one too.", "Energies are from the Fermi level, and states are counted down to −12 eV, or −17 for Y 4d and Si 3p. A shell may have gaps between its marks, so its centre is a mean and needn't be a level. Weight in a distant band can pull a mark far out, and the centre too.", "Densities of states are of both spins, and are converged to about 5%, except beside narrow peaks and in dips. Those at the Fermi level are averaged over about 0.1 eV, so beside a steep edge they take in its tail.", "The rest of the states lies in shells that aren't named, such as most elements' outer s, or in no orbital, as between the atoms. Most metals' empty p shells aren't projected on, so their neighbours' counts and shares take in part of that weight.", "The d shell of Y is wide enough to take in part of the neighbours' states, so its weight in the filled states and at the Fermi level can be too high."], "structure": {"cell": {"a": 4.139, "c": 9.894}, "sites": [["Y", "2a", 0, 0, 0], ["Ru", "2a", 0, 0, 0.3425], ["Si", "2a", 0, 0, 0.576], ["Si", "4b", 0, 0.5, 0.2344]], "relaxed_in": "r²SCAN", "starting_structure": "a calculated one from the Alexandria database"}, "values": {"filled_shells": {"Y 4d": {"electrons_per_atom": 2.1, "centre_eV": -2.97, "lower_mark_eV": -8.3, "upper_mark_eV": -0.5}, "Ru 4d": {"electrons_per_atom": 7.7, "centre_eV": -2.96, "lower_mark_eV": -5.5, "upper_mark_eV": -1.1}, "Si 3p": {"electrons_per_atom": 2.7, "centre_eV": -3.92, "lower_mark_eV": -8.5, "upper_mark_eV": -1.1}}, "states_at_the_fermi_level_per_eV_per_atom": 0.36, "mean_states_per_eV_per_atom_in_ranges_from_the_fermi_level": {"−1.5 to 0 eV": 0.47, "−0.3 to 0 eV": 0.36, "0 to 0.3 eV": 0.3, "0 to 1.5 eV": 0.29}, "shares_at_the_fermi_level_percent": {"Si 3p": 35, "Ru 4d": 27, "Y 4d": 18, "the rest": 20}, "states_at_the_fermi_level_per_eV_per_atom_of_its_element": {"Y 4d": 0.32, "Ru 4d": 0.47, "Si 3p": 0.21}}, "ground_state": {"method": "r²SCAN", "program": "our DFT code", "energy_above_hull_meV_per_atom": 37, "magnetic_order": "none"}, "notes_on_the_results": {"notes": ["Within 1.5 eV of the Fermi level the density of states, per eV and atom and averaged over about 0.1 eV, is highest (0.75) at −0.95 eV. It stays above half of that from −2.98 to −0.68 eV, which reaches beyond those 1.5 eV. Within 1.5 eV of the Fermi level it is lowest (0.24) at +0.65 eV."]}, "run_times": {"this_property": ["Our DFT code, r²SCAN single point with density of states (5 atoms, 9×9×9 k-mesh, 17×17×17 k-mesh for the density of states): 34 s on 4 vCPUs (AMD EPYC)."]}}